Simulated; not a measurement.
{"formula": "RbK2Sn2Cl7", "space_group": "Imm2", "property": "Mössbauer parameters", "of": {"nucleus": "119Sn"}, "method": {"name": "r²SCAN+rVV10", "program": "dft", "known_error": "In our tests its isomer shifts missed 27 measured ones by 0.12 mm/s on average, and its splittings were typically a quarter off, and too large for tin(II)."}, "notes": ["The parameters are for atoms at rest. Velocities are for the γ ray of 23.87 keV. The splitting has the sign of eQVzz, for the excited level's tabulated quadrupole moment Q of −132 mb (Stone, IAEA, INDC(NDS)-0833, 2021).", "The isomer shift is against CaSnO₃ or SnO₂, from the density at the nucleus by a straight line that is fitted to the measured shifts of 27 sites. How well it ranks similar crystals hasn't been tested.", "Spin–orbit coupling is left out, which can move the gradients at and beside Sn. In our tests it moved some heavy elements' by next to nothing, and Bi's in Bi₂Se₃ by over half.", "The remaining notes are on the crystal's structure and ground state.", "The gap of a halide in r²SCAN+rVV10 is typically 25 to 35% too narrow, by our tests.", "With spin–orbit coupling a gap in r²SCAN+rVV10 is usually too narrow, so it needn't be nearer the real one than the gap without."], "caution": "The crystal's structure or ground state is in some doubt; see the notes after the results.", "values": {"sites": {"Sn": {"isomer_shift_mm_per_s": 3.82, "quadrupole_splitting_mm_per_s": 1.07, "Vzz_1e21_V_per_m2": -12.7, "asymmetry": 0.34, "Vzz_axis": "towards a neighbouring Cl"}}}, "structure": {"cell": {"a": 5.665, "b": 22.945, "c": 6.15}, "sites": [["Rb", "2a", 0, 0, 0], ["K", "4d", 0, 0.2714, 0.2773], ["Sn", "4d", 0, 0.3828, 0.8438], ["Cl", "2b", 0, 0.5, 0.8965], ["Cl", "4d", 0, 0.1225, 0.3138], ["Cl", "4d", 0, 0.2613, 0.7684], ["Cl", "4d", 0, 0.4028, 0.4413]], "relaxed_in": "r²SCAN+rVV10", "starting_structure": "a calculated one from the Alexandria database"}, "ground_state": {"method": "r²SCAN+rVV10", "program": "dft", "energy_above_hull_meV_per_atom": 64, "magnetic_order": "none"}, "notes_on_the_results": {"notes": ["By Löwdin's projections, Sn's valence shell holds 1.85 s and 1.46 p electrons, of which the p orbital along the axis of Vzz holds 0.55 electrons, and the two across it 0.46 each on average. These counts move charge from anions to cations, so they compare only between sites with like neighbours, and to about 0.03 electron. In our tests an imbalance of under 0.2 electron followed the gradient poorly. In a few test crystals an s electron was worth about +3.6 mm/s of shift, and a p electron −0.4.", "The remaining notes are on the crystal's structure and ground state.", "The crystal's relaxation moved far from the starting structure."]}, "run_times": {"this_property": ["r²SCAN+rVV10 single point with electric field gradients (12 atoms, 100 k-points): 75 s on 4 vCPUs (Intel Xeon).", "r²SCAN+rVV10 single point (12 atoms, 100 k-points): 86 s on 4 vCPUs (Intel Xeon).", "Together these used 11 vCPU-minutes."]}}